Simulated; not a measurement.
{"formula": "InSiP3", "space_group": "Pnma", "property": "point defect", "of": {"defect": "C on P's site", "site": ["P", "4c", 0.1296, 0.25, 0.1011]}, "method": {"name": "r²SCAN supercell at one k-point, searched from several starting structures in PBEsol, corrected for its size, and set against HSE06's band edges", "program": "VASP 6.6.1, with our DFT code for the band edges and the permittivity, and pydefect 0.10.1 for the correction", "known_error": "Twenty-four acceptors' levels were 0.26 eV from measured ones on average, and mostly too deep; formation energies were 0.5 eV off for Schottky and Frenkel pairs, nearly all in halides, and a like calculation of neutral oxygen vacancies was 0.8 eV off."}, "notes": ["Charges from +1 to −1 were calculated, in a supercell of 80 atoms whose images lie 12.2 Å apart. There, at one mean-value k-point, away from Γ, VASP relaxed nine defect structures with PBEsol, and then, with r²SCAN, the best at each charge that the defect held. A relaxation stops, often at its first step in the second functional, once it is predicted to gain under 4 meV more in the first or 8 meV in the second, and that gain is counted. One that runs out of steps may have up to 50 meV left. The size correction (after Kumagai and Oba) uses a static permittivity of 19 to 27 by axis. Of two sites it is on the one that is lowest at a charge of −1, by 0.01 eV in PBEsol. Its other charges were started only there, and on another site its levels may differ.", "Only the nearest neighbours are listed, so longer bonds may be left out."], "caution": "The crystal's structure or ground state is in some doubt; see the notes after the results.", "values": {"host_band_gap_eV": 0.51, "stable_charges": [0, -1], "transition_levels": [{"charges": "0/-1", "above_valence_band_eV": 0.02, "below_conduction_band_eV": 0.49, "kind": "shallow acceptor"}], "formation_energy_with_fermi_level_at_valence_band_top_eV": {"0": 2.08, "-1": 2.09}, "formation_energy_with_fermi_level_in_mid_gap_eV": 1.84, "growth_for_these_energies": {"favours_the_defect": "most", "chemical_potentials_from_elements_at_0_K_eV": {"C": -0.13, "P": 0.0}, "in_equilibrium_with": ["the phases into which the crystal would decompose, in its place", "elemental P", "solid SiP₂ from the Materials Project", "solid SiC from the Materials Project"]}}, "structure": {"cell": {"a": 6.124, "b": 10.182, "c": 6.58}, "sites": [["In", "4a", 0, 0, 0], ["Si", "4c", 0.0005, 0.25, 0.4199], ["P", "4c", 0.1296, 0.25, 0.1011], ["P", "8d", 0.0968, 0.0665, 0.5927]], "relaxed_in": "r²SCAN", "starting_structure": "a calculated one from the Alexandria database"}, "ground_state": {"method": "r²SCAN", "program": "our DFT code", "energy_above_hull_meV_per_atom": 19, "magnetic_order": "none"}, "notes_on_the_results": {"notes": ["Aligned by the mean electrostatic potential, HSE06's valence-band top lies 0.19 eV below r²SCAN's, and its conduction-band bottom 0.14 eV above r²SCAN's, whose gap is 0.18 eV with the supercell's settings. Unless it is said below, a deep level stays put while those edges move, so its depth changes by that edge's shift.", "The level (0/−1) is shallow: no deeper state of its hole was found by a search that began in PBEsol, and a hydrogen-like model with a calculated band mass of 0.63 free-electron masses binds it by roughly 0.016 eV.", "At a charge of −1, it has 2 Si at 1.87 Å, where P had 2 Si at 2.24 to 2.28 Å.", "These energies put the crystal 19 meV per atom above its competing phases of other formulas, which is within the functional's error, so it is taken as level with them, which narrows the chemical potentials' range or fixes them.", "The remaining notes are on the crystal's structure and ground state.", "In r²SCAN, a gap as narrow as this crystal's is often half the real one, or less."]}, "run_times": {"this_property": ["Our DFT code, r²SCAN single point (20 atoms, 24 k-points): 14 s on 4 vCPUs (Intel Xeon).", "Our DFT code, HSE06 single point with band energies, 3 runs (20 atoms, 54 k-points): from 1.9 min (bands at 2 k-points) to 6.5 min (bands at 14 k-points) on 32 vCPUs (Intel Xeon), summing to 13 min.", "Our DFT code, r²SCAN single point with band energies (20 atoms, 75 k-points, bands at 4 k-points): 19 s on 4 vCPUs (Intel Xeon).", "Our DFT code, r²SCAN DFPT Γ-point phonons, permittivity and Born charges with their ground state (20 atoms, 90 k-points, 360-point k-mesh for the density and further k-points of its own for the field's response): 3.6 min on 16 vCPUs (Intel Xeon).", "pydefect, finite-size charge corrections, 8 runs: 2 to 3 s each on 4 vCPUs (AMD EPYC), summing to 19 s.", "Its runs, timed or not, include those on the perfect crystal, and any on an element, but not those behind its hull of competing phases."]}}